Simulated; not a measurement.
{"formula": "BaSrCa2In4", "space_group": "R-3m", "property": "orbital make-up of the electronic states", "method": {"name": "r²SCAN, with Löwdin's projections of the states", "program": "our DFT code", "known_error": "In our tests on 61 crystals, our DFT code and VASP agreed within 0.05 eV on a centre and 1 point on a share nine times in ten, but another choice of orbitals often changes a share by 10 to 60% of itself, and typically moves a centre by 0.1 eV, or by 0.3 for an early metal's d and 0.7 for a metal's p."}, "notes": ["Our DFT code projects the states on free atoms' orbitals, made orthogonal by Löwdin's method, and our own script averages over energy, so counts and shares are approximate.", "A shell's centre is the mean energy of the middle 80% of its filled states, over all its element's atoms, and its marks are the means around their 10% and 90% points. Its count includes its share of the bonds, so a formally empty shell has one too.", "Energies are from the Fermi level, and states are counted down to −17 eV. A shell may have gaps between its marks, so its centre is a mean and needn't be a level. Weight in a distant band can pull a mark far out, and the centre too.", "Densities of states are of both spins, and are converged to about 5%, except beside narrow peaks and in dips. Those at the Fermi level are averaged over about 0.1 eV, so beside a steep edge they take in its tail.", "The rest of the states lies in shells that aren't named, such as most elements' outer s, or in no orbital, as between the atoms. Most metals' empty p shells aren't projected on, so their neighbours' counts and shares take in part of that weight.", "The empty d shells of Ba, Sr and Ca are projected on for the shares, and not for the counts.", "The d shells of Ba, Sr and Ca are wide enough to take in part of the neighbours' states, so their weight at the Fermi level can be too high.", "These states are calculated without spin–orbit coupling, which would split Ba 5p and In 5p."], "structure": {"cell": {"a": 5.671, "c": 27.746}, "sites": [["Ba", "3a", 0, 0, 0], ["Sr", "3b", 0, 0, 0.5], ["Ca", "6c", 0, 0, 0.2495], ["In", "6c", 0, 0, 0.1266], ["In", "6c", 0, 0, 0.3775]], "relaxed_in": "r²SCAN", "starting_structure": "a calculated one from the Alexandria database"}, "values": {"filled_shells": {"Ba 5p": {"electrons_per_atom": 5.9, "centre_eV": -13.7, "lower_mark_eV": -13.9, "upper_mark_eV": -13.2}, "In 5s": {"electrons_per_atom": 1.6, "centre_eV": -5.18, "lower_mark_eV": -6.3, "upper_mark_eV": -2.9}, "In 5p": {"electrons_per_atom": 2.7, "centre_eV": -1.34, "lower_mark_eV": -3.9, "upper_mark_eV": -0.4}}, "states_at_the_fermi_level_per_eV_per_atom": 0.47, "mean_states_per_eV_per_atom_in_ranges_from_the_fermi_level": {"−1.5 to 0 eV": 0.69, "−0.3 to 0 eV": 0.41, "0 to 0.3 eV": 0.55, "0 to 1.5 eV": 0.55}, "shares_at_the_fermi_level_percent": {"In 5p": 55, "Ca 3d": 18, "Ba 5d": 10, "Sr 4d": 7, "In 5s": 5, "the rest": 5}, "states_at_the_fermi_level_per_eV_per_atom_of_its_element": {"Ba 5d": 0.37, "Sr 4d": 0.26, "Ca 3d": 0.35, "In 5s": 0.049, "In 5p": 0.51}}, "ground_state": {"method": "r²SCAN", "program": "our DFT code", "energy_above_hull_meV_per_atom": 52, "magnetic_order": "none"}, "notes_on_the_results": {"notes": ["Within 1.5 eV of the Fermi level the density of states, per eV and atom and averaged over about 0.1 eV, is highest (1.00) at −1.35 eV. It stays above half of that from −1.73 to −0.28 eV, which reaches beyond those 1.5 eV. Within 1.5 eV of the Fermi level it is lowest (0.40) at −0.10 eV."]}, "run_times": {"this_property": ["Our DFT code, r²SCAN single point with density of states, 2 runs (8 atoms, 8×8×8 k-mesh, 14×14×14 k-mesh for the density of states): 30 to 43 s each on 16 vCPUs (AMD EPYC).", "Of these, the runs added for the analysis of the shells (methods run: r²SCAN) used 8.0 vCPU-minutes.", "Of these, the runs added for the analysis of the Fermi level (methods run: r²SCAN) used 11 vCPU-minutes.", "A calculation may also rest on runs that weren't added for it."]}}